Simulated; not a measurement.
{"material": "amorphous SiO₂/largely crystalline HfO₂ with an oxide layer of 50% In and 50% Mo", "family": "dipole layers between amorphous silica and largely crystalline hafnia", "design": {"dopant": "Mo", "codopant": "In", "share": 50}, "added_cations_1e14_per_cm2": {"In": 3.63, "Mo": 3.63}, "method": "Learned potentials made this structure. NEP89 quenched the two films, and PET-MAD relaxed them, and then, with every mass set to 25 u, melted the middle of the stack at 5000 K, held it at 3200 K for 4.5 ps, cooled it to 1400 K in 9 ps and then to 100 K, and relaxed it. r²SCAN at 500 eV (PAW, Γ point, dipole correction) then relaxed it for up to 12 steps, towards 0.12 eV/Å. Atoms tagged 0 stayed where the potentials put them, and those tagged 2 moved as one body. The undoped stacks' and crystalline oxides' values were calculated beforehand in the DFT code, with the same PAW files. A threshold shift is the vacuum step of a blank, which is the same stack with a layer of HfO₂, less this stack's.", "check_against_measurements": "This method missed its check: for six elements, differences between mean shifts were 0.32 V off, where 0.25 was allowed and predicting no change gives 0.44. That supports a large change's direction, and not its size. The other quantities are unchecked. No measured shift was compared for In. No measured shift was compared for Mo.", "limits": "There is no silicon channel, gate metal or fixed charge, and the layer was put at the interface by hand. The potentials have no explicit long-range electrostatics. PET-MAD's energies favour large dipoles more than r²SCAN's do, so it probably exaggerates differences between layers. The slab's free faces can set its gap. The melt's height is fixed by an assumed volume for each oxide, which the added thickness mostly repeats.", "note": "This is one small glass. Its step scatters from glass to glass by 0.6 to 1.2 V, depending on the layer, so only the mean of many is a prediction. A state's shares are as the DFT code divides it among the atoms, and another division would give other shares.", "zero_of_the_shifts": "The blank only adds HfO₂ to HfO₂, which should shift nothing, yet its vacuum step lies 0.26 ± 0.05 V from that of the stack with no layer, for an unknown cause. So the zero of these shifts is unsure by about that much, and those from the blank were mostly more negative than the measured ones. This layer's mean shift is negative from the blank and positive from the stack with no layer, so the calculation doesn't show which way it moves a threshold.", "threshold_shift_of_all_cells_V": {"mean": -0.236, "standard_error": 0.079, "cells": 126, "mean_from_the_stack_with_no_layer": 0.022}, "r2SCAN": {"vacuum_step_hafnia_less_silica_eV": -1.494, "slab_gap_eV": 2.944, "highest_filled_state_shares": {"Si": 0.0, "O": 0.95, "Hf": 0.03, "Mo": 0.01, "In": 0.01}, "lowest_empty_state_shares": {"Si": 0.01, "O": 0.41, "Hf": 0.01, "Mo": 0.51, "In": 0.06}, "threshold_shift_V": 0.021, "largest_force_left_eV_per_angstrom": 0.069, "dopants": {"In": {"effective_coordination_number": 5.18, "oxygen_bond_angstrom": 2.141, "share_of_its_oxygens_on_Si": 0.0, "share_of_its_oxygens_on_Hf": 0.79}, "Mo": {"effective_coordination_number": 3.89, "oxygen_bond_angstrom": 1.782, "share_of_its_oxygens_on_Si": 0.24, "share_of_its_oxygens_on_Hf": 0.24}}, "Si_O_Si_bridges": 45, "oxygens_on_one_Si": 6, "O_O_bonds": 0}, "structure_from_the_learned_potentials": {"cell_angstrom": [10.5, 10.5, 30.0], "elements": "Si Si O O O O O Si O O Si O O O Si O O O Si O O Si Si O O O O Si O O O O Si O Si O Si O Si O O O O O Si O Si Si Si O O Si Si O O O O O O Si O O O O O Si O Si Si O Si O O O O Hf O Hf Hf Hf O O O O O O Hf Hf Hf O O O Hf Hf Hf O O O O O Hf O O O O Hf Hf O O Hf O Hf O O O Hf Hf O O O Hf Hf O O Hf O Hf Hf O Hf O Hf O O O O O O O O O O O O O O Mo In O O Mo Mo O O Mo O O O O O In O In O O In O O O O", "tags": "00011101010000001100100100011011000111101101111110000000010110110001011022212212211211211212211211212222111122221212121212111122212211111111222211111111111111111111111111", "positions_angstrom": [[7.484, 8.54, 6.303], [7.099, 0.85, 6.292], [1.597, 6.34, 5.961], [5.634, 0.396, 12.273], [5.249, 4.36, 12.34], [8.298, 10.405, 11.642], [4.735, 9.194, 8.97], [2.172, 10.261, 11.156], [6.748, 2.186, 5.425], [9.822, 2.736, 11.508], [2.865, 2.581, 6.428], [6.34, 3.605, 7.536], [8.898, 7.745, 6.35], [1.711, 3.65, 5.991], [1.023, 4.974, 6.602], [5.766, 0.5, 7.191], [2.659, 4.623, 12.54], [8.303, 7.349, 14.09], [5.43, 6.338, 6.067], [4.28, 2.982, 5.788], [7.282, 2.316, 11.602], [6.027, 9.98, 8.442], [9.657, 0.68, 8.122], [8.664, 2.652, 13.88], [5.428, 6.012, 7.682], [2.886, 7.628, 7.918], [1.308, 4.886, 8.204], [3.946, 3.82, 13.203], [1.364, 6.2, 10.592], [9.919, 5.189, 6.411], [6.564, 0.341, 9.747], [2.496, 7.166, 12.795], [6.574, 5.019, 8.319], [10.076, 2.051, 8.916], [5.82, 3.424, 5.995], [1.55, 3.22, 10.182], [6.905, 0.729, 11.308], [3.769, 2.253, 12.848], [2.611, 6.001, 11.64], [6.456, 7.503, 5.637], [2.759, 1.023, 10.292], [9.894, 4.657, 9.794], [7.07, 8.876, 7.851], [3.959, 5.943, 10.714], [4.95, 4.634, 10.767], [6.308, 4.868, 9.899], [8.486, 3.168, 12.318], [4.233, 0.721, 13.105], [9.569, 9.673, 10.905], [3.097, 2.569, 8.028], [2.08, 8.963, 5.832], [1.762, 10.338, 6.662], [2.645, 7.499, 6.313], [8.332, 1.097, 7.312], [2.472, 10.2, 8.106], [7.482, 9.965, 5.491], [10.321, 6.966, 8.361], [2.512, 8.896, 10.316], [4.007, 6.961, 5.624], [0.505, 5.767, 9.302], [3.01, 10.286, 12.534], [2.395, 1.121, 5.907], [9.486, 10.024, 9.294], [4.191, 3.323, 10.175], [0.201, 0.15, 6.991], [9.241, 6.435, 7.24], [7.943, 5.784, 7.931], [10.447, 3.131, 10.07], [3.154, 8.936, 8.84], [0.541, 10.223, 11.396], [2.901, 2.508, 9.646], [5.884, 4.93, 5.339], [5.653, 4.175, 22.644], [5.656, 7.675, 22.638], [8.181, 0.681, 22.839], [8.05, 9.584, 19.22], [8.178, 7.68, 22.836], [4.397, 0.675, 24.222], [5.365, 0.68, 20.526], [9.646, 4.177, 24.234], [2.927, 7.672, 22.829], [4.315, 7.923, 18.67], [4.369, 5.983, 20.502], [0.406, 0.688, 22.64], [1.248, 2.403, 20.886], [1.64, 5.879, 21.01], [4.398, 4.173, 24.227], [4.303, 3.787, 16.736], [2.888, 9.418, 19.204], [5.687, 2.427, 24.602], [1.546, 4.186, 18.968], [0.402, 4.175, 22.651], [9.647, 7.678, 24.223], [8.07, 5.704, 19.195], [0.305, 4.341, 20.506], [3.247, 2.421, 24.656], [1.657, 9.499, 20.973], [4.151, 4.051, 14.769], [0.438, 9.43, 24.585], [4.111, 5.88, 17.216], [1.815, 9.426, 23.118], [0.404, 7.674, 22.64], [2.931, 0.678, 22.831], [3.248, 9.423, 24.643], [6.81, 5.867, 20.98], [7.711, 2.422, 18.913], [5.342, 4.164, 20.496], [6.642, 4.221, 18.87], [8.497, 5.933, 24.655], [9.65, 0.679, 24.225], [5.657, 0.685, 22.642], [1.811, 2.425, 23.13], [7.159, 7.687, 19.092], [5.686, 9.426, 24.589], [9.102, 3.759, 19.555], [7.063, 5.928, 23.127], [0.228, 0.516, 20.54], [8.178, 4.178, 22.848], [4.132, 2.385, 20.785], [3.248, 5.928, 24.653], [5.562, 7.668, 20.455], [7.065, 9.43, 23.126], [6.755, 2.421, 20.856], [4.021, 0.698, 18.892], [4.301, 0.655, 16.656], [9.156, 9.177, 17.431], [4.395, 7.672, 24.217], [1.81, 5.922, 23.13], [8.499, 9.428, 24.654], [2.702, 2.402, 19.208], [0.437, 5.93, 24.601], [7.063, 2.429, 23.132], [4.335, 9.381, 20.704], [6.676, 0.595, 18.916], [9.108, 1.017, 19.473], [6.852, 9.49, 20.975], [8.824, 6.048, 17.448], [0.473, 8.169, 15.334], [9.613, 9.252, 20.406], [1.399, 0.581, 18.942], [8.499, 2.428, 24.661], [5.686, 5.926, 24.594], [0.439, 2.425, 24.604], [2.927, 4.174, 22.845], [2.658, 9.815, 17.096], [1.806, 5.653, 15.354], [4.793, 7.655, 16.658], [0.428, 7.641, 20.526], [0.038, 6.255, 13.398], [2.949, 2.343, 17.081], [8.779, 1.542, 15.393], [1.364, 6.906, 14.319], [5.549, 2.282, 16.824], [9.43, 8.068, 11.396], [8.498, 6.744, 12.455], [8.395, 4.82, 12.365], [7.707, 0.255, 15.206], [8.398, 2.375, 16.917], [6.373, 7.098, 16.08], [3.673, 7.772, 15.364], [0.648, 9.702, 16.823], [1.649, 7.753, 18.829], [2.871, 5.958, 19.008], [4.065, 3.914, 18.853], [5.331, 9.413, 16.895], [8.484, 7.57, 16.212], [10.381, 0.822, 15.642], [9.623, 6.061, 20.388], [4.342, 0.504, 14.69], [6.983, 7.047, 11.824]]}, "structure_after_r2SCAN": {"cell_angstrom": [10.5, 10.5, 30.0], "elements": "Si Si O O O O O Si O O Si O O O Si O O O Si O O Si Si O O O O Si O O O O Si O Si O Si O Si O O O O O Si O Si Si Si O O Si Si O O O O O O Si O O O O O Si O Si Si O Si O O O O Hf O Hf Hf Hf O O O O O O Hf Hf Hf O O O Hf Hf Hf O O O O O Hf O O O O Hf Hf O O Hf O Hf O O O Hf Hf O O O Hf Hf O O Hf O Hf Hf O Hf O Hf O O O O O O O O O O O O O O Mo In O O Mo Mo O O Mo O O O O O In O In O O In O O O O", "tags": "00011101010000001100100100011011000111101101111110000000010110110001011022212212211211211212211211212222111122221212121212111122212211111111222211111111111111111111111111", "positions_angstrom": [[7.484, 8.54, 6.303], [7.099, 0.85, 6.292], [1.597, 6.34, 5.961], [5.644, 0.446, 12.177], [5.262, 4.389, 12.3], [8.32, 10.478, 11.609], [4.735, 9.194, 8.97], [2.174, 10.288, 11.12], [6.748, 2.186, 5.425], [9.796, 2.778, 11.477], [2.865, 2.581, 6.428], [6.34, 3.605, 7.536], [8.898, 7.745, 6.35], [1.711, 3.65, 5.991], [1.023, 4.974, 6.602], [5.766, 0.5, 7.191], [2.676, 4.656, 12.516], [8.101, 7.449, 13.789], [5.43, 6.338, 6.067], [4.28, 2.982, 5.788], [7.25, 2.376, 11.411], [6.027, 9.98, 8.442], [9.657, 0.68, 8.122], [8.495, 2.786, 13.722], [5.428, 6.012, 7.682], [2.886, 7.628, 7.918], [1.308, 4.886, 8.204], [3.963, 3.833, 13.143], [1.37, 6.185, 10.549], [9.919, 5.189, 6.411], [6.594, 0.349, 9.698], [2.396, 7.188, 12.704], [6.574, 5.019, 8.319], [10.076, 2.051, 8.916], [5.82, 3.424, 5.995], [1.546, 3.218, 10.185], [6.922, 0.772, 11.232], [3.761, 2.284, 12.745], [2.607, 6.02, 11.595], [6.456, 7.503, 5.637], [2.798, 1.036, 10.265], [9.885, 4.661, 9.756], [7.07, 8.876, 7.851], [3.972, 5.988, 10.696], [4.949, 4.671, 10.735], [6.315, 4.875, 9.891], [8.408, 3.256, 12.156], [4.245, 0.76, 12.988], [9.587, 9.736, 10.871], [3.097, 2.569, 8.028], [2.08, 8.963, 5.832], [1.762, 10.338, 6.662], [2.645, 7.499, 6.313], [8.332, 1.097, 7.312], [2.472, 10.2, 8.106], [7.482, 9.965, 5.491], [10.321, 6.966, 8.361], [2.493, 8.906, 10.305], [4.007, 6.961, 5.624], [0.498, 5.767, 9.281], [3.023, 10.3, 12.487], [2.395, 1.121, 5.907], [9.482, 10.024, 9.264], [4.177, 3.374, 10.145], [0.201, 0.15, 6.991], [9.241, 6.435, 7.24], [7.943, 5.784, 7.931], [10.448, 3.143, 10.05], [3.154, 8.936, 8.84], [0.549, 10.31, 11.352], [2.903, 2.528, 9.637], [5.884, 4.93, 5.339], [5.155, 4.026, 22.176], [5.157, 7.527, 22.17], [7.682, 0.533, 22.371], [7.567, 9.433, 18.769], [7.679, 7.531, 22.368], [3.898, 0.526, 23.754], [4.874, 0.544, 20.128], [9.148, 4.029, 23.766], [2.428, 7.524, 22.361], [3.914, 7.872, 18.267], [3.857, 5.908, 20.09], [-0.092, 0.54, 22.172], [0.732, 2.236, 20.392], [1.116, 5.703, 20.515], [3.9, 4.025, 23.759], [4.32, 3.734, 16.653], [2.45, 9.261, 18.8], [5.188, 2.279, 24.134], [0.966, 4.001, 18.466], [-0.096, 4.027, 22.183], [9.148, 7.53, 23.754], [7.575, 5.552, 18.712], [-0.262, 4.166, 20.006], [2.749, 2.272, 24.188], [1.151, 9.376, 20.5], [4.229, 4.02, 14.702], [-0.06, 9.281, 24.117], [3.838, 5.8, 16.951], [1.316, 9.277, 22.649], [-0.094, 7.526, 22.172], [2.432, 0.53, 22.363], [2.749, 9.275, 24.175], [6.318, 5.703, 20.512], [7.097, 2.25, 18.366], [4.839, 4.084, 20.096], [6.008, 4.162, 18.302], [7.998, 5.785, 24.187], [9.152, 0.531, 23.757], [5.159, 0.537, 22.174], [1.312, 2.277, 22.662], [6.682, 7.532, 18.62], [5.188, 9.278, 24.121], [8.478, 3.64, 19.113], [6.564, 5.779, 22.659], [-0.306, 0.376, 20.055], [7.68, 4.03, 22.38], [3.619, 2.284, 20.359], [2.75, 5.78, 24.185], [5.088, 7.547, 20.013], [6.567, 9.281, 22.658], [6.222, 2.313, 20.355], [3.506, 0.566, 18.593], [4.136, 0.51, 16.482], [8.76, 9.1, 17.039], [3.897, 7.524, 23.749], [1.312, 5.774, 22.662], [8.001, 9.28, 24.186], [2.226, 2.293, 18.767], [-0.061, 5.782, 24.133], [6.564, 2.281, 22.664], [3.838, 9.235, 20.337], [6.129, 0.371, 18.503], [8.531, 0.876, 19.065], [6.371, 9.325, 20.532], [8.411, 5.897, 17.006], [0.314, 8.166, 15.083], [9.121, 9.097, 19.958], [0.838, 0.396, 18.4], [8.0, 2.279, 24.193], [5.188, 5.778, 24.126], [-0.06, 2.276, 24.136], [2.429, 4.026, 22.376], [2.427, 9.755, 16.717], [1.523, 5.597, 15.24], [4.489, 7.512, 16.311], [-0.061, 7.495, 20.053], [-0.105, 6.268, 13.172], [2.895, 2.273, 16.734], [8.623, 1.517, 15.066], [1.207, 6.872, 14.177], [5.52, 2.128, 16.839], [9.482, 8.135, 11.287], [8.454, 6.796, 12.205], [8.282, 4.889, 12.154], [7.506, 0.282, 14.796], [8.241, 2.286, 16.608], [6.008, 6.901, 15.628], [3.293, 7.669, 15.089], [0.345, 9.698, 16.523], [1.196, 7.626, 18.357], [2.33, 5.808, 18.575], [3.462, 3.904, 18.56], [5.137, 9.225, 16.554], [8.072, 7.501, 15.883], [10.216, 0.761, 15.248], [9.124, 5.926, 19.898], [4.395, 0.548, 14.56], [7.028, 7.135, 11.397]]}, "run_times": ["melt and quench of 2 cells with the learned potential PET-MAD, 64 runs (170 atoms): 1,964 to 9,350 s each on 4 vCPUs (AMD EPYC, Intel Xeon).", "r²SCAN relaxation, 128 runs (170 atoms): 116 to 1,309 s each on 16 vCPUs (AMD EPYC, Intel Xeon).", "HSE06 single point, 4 runs (170 atoms): 805 to 995 s each on 16 vCPUs (Intel Xeon)."]}